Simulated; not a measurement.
{"formula": "LiBiMgO4", "space_group": "Imma", "property": "effective masses", "method": {"name": "r²SCAN without spin–orbit coupling or phonons, as the bare bands' conductivity masses, averaged over each edge's carriers at 300 K", "program": "The DFT code and BoltzTraP2 26.3.1", "known_error": "We have no test on bands as narrow as its holes', whose masses depend strongly on the functional, and whose real carriers often hop as small polarons, while in our tests the electrons' masses of 12 semiconductors were 8% off HSE06's."}, "notes": ["A carrier's mass is the harmonic mean over directions.", "The distance to the next band is the least at one k-point, among the states within 0.1 eV of the edge.", "Spin–orbit coupling on its heavy atoms can change the masses markedly.", "Values are capped at 50 mₑ. A heavier mass is only rough, and the interpolation's noise can make it far too light.", "Coordinates of k are in the reciprocal axes of the conventional cell.", "The remaining notes are on the crystal's structure and ground state.", "The gap in r²SCAN is typically 20 to 30% too narrow, by our tests."], "caution": "Some of these results are doubtful; see the notes after them.", "values": {"electron_mass_mₑ": 0.41, "electron_masses_by_direction_mₑ": {"along b": 0.38, "along c": 0.39, "along a": 0.45}, "electron_density_of_states_mass_mₑ": 0.4, "effective_density_of_conduction_states_at_300_K_per_cm3": 6.3e+18, "conduction_bottom_at": "Γ", "distance_to_the_next_conduction_band_eV": 1.26, "hole_mass_mₑ": 4.3, "hole_masses_by_direction_mₑ": {"along a": 1.5, "along c": 28, "along b": "over 50"}, "hole_density_of_states_mass_mₑ": 15, "effective_density_of_valence_states_at_300_K_per_cm3": 1.5e+21, "valence_top_at": "near k = (0, 0.07, 0.67)", "distance_to_the_next_valence_band_eV": 0.0}, "structure": {"cell": {"a": 6.104, "b": 6.464, "c": 8.672}, "sites": [["Li", "4e", 0, 0.25, 0.6404], ["Bi", "4a", 0, 0, 0], ["Mg", "4c", 0.25, 0.25, 0.25], ["O", "8h", 0, 0.0265, 0.2346], ["O", "8i", 0.2353, 0.25, 0.0049]], "relaxed_in": "r²SCAN", "starting_structure": "a calculated one from the Alexandria database"}, "ground_state": {"method": "r²SCAN", "program": "dft", "energy_above_hull_meV_per_atom": 12, "magnetic_order": "none"}, "notes_on_the_results": {"notes": ["Holes, whose edge lies at a point near k = (0, 0.07, 0.67): 1.54 mₑ along a, 28.1 along c and 78 along b, with a harmonic mean of 4.30. Their density-of-states mass, with all bands and valleys, is 15.0 mₑ. At the edge's own wavevector, the next band lies 0.11 eV lower. Among the states within 0.1 eV of the edge, that vertical distance falls to zero.", "HSE06 puts the valence top at Γ, so the holes' masses may differ from these."]}, "run_times": {"this_property": ["r²SCAN single point with band energies, 3 runs (14 atoms, 4×4×4 k-mesh): from 9 s (bands at 1 k-point) to 19 s (bands at 58 k-points) on 4 vCPUs (Intel Xeon), summing to 44 s.", "r²SCAN single point with band energies, 4 runs (14 atoms, 4×4×4 k-mesh): from 15 s (bands at 255 k-points) to 41 s (bands at 320 k-points) on 16 vCPUs (Intel Xeon), summing to 88 s.", "BoltzTraP2, band interpolation and Boltzmann transport (14 atoms, 8 bands, 601 irreducible k-points): 24 s on 4 vCPUs (Intel Xeon).", "Together these used 28 vCPU-minutes."]}}